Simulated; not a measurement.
{"series": "Guests making the same hops into vacancies of amorphous Ti₄₂C₁₇N₄₁, in which only the guest changes", "guest": "Hf", "host": "amorphous Ti₄₂C₁₇N₄₁", "what": "One Hf atom on a site of Ti, hopping into a vacancy of that site's element beside it. A real glass needn't diffuse by vacancies, which can close up, above all when it's warm.", "method": "Plane-wave PAW DFT in our DFT code, in neutral cells at the host's own lattice, with a Gaussian smearing of 0.1 eV and no vibrational terms. r²SCAN relaxed the atoms to about 0.025 eV/Å, and ran climbing-image elastic bands to 0.06, at the one k-point (¼, ¼, ¼) and without the program's default test that a top has only one unstable direction. Its energies are single points with a search for lower electronic states, on a shifted 2×2×2 mesh, with a smooth cutoff centred on 510 eV, and are extrapolated to no smearing. PBEsol and RPBE have the same structures, scaled to the host's volume in that functional, with no relaxation or search of their own, so a very low barrier can come out negative. They start from r²SCAN's state, or for a foreign guest from V to Ni afresh, with a moment on it.", "search": "The learned potential PET-MAD-S 1.6 tried 24 random vacancies, each with up to three of its nearest like atoms. 22 stayed open at both ends of a hop with a barrier, and each took its easiest such hop. r²SCAN ran 12 of them for the host's own atom, and these are among those that it confirmed. So they aren't a fair sample of all its sites, and probably favour that atom over a guest. A guest starts from that atom's band. The potential also relaxed three bowed paths for it, and r²SCAN ran the lowest that went another way, if that was about as low. Other neighbours' hops, and the vacancy's way back round the guest, weren't tried.", "definitions": "The substitution energy is that of exchanging a host atom for the guest, with both elements as reservoirs. It and the binding count from any lower state to which the host relaxed once its atom was put back (host_settled_by_eV). A vacancy's formation energy is against its own element too. The binding is positive where the guest makes the vacancy cheaper to form. The barrier is the path's top over its start. The activation over the host's own atom is the guest's barrier, less that atom's on the same hop and less the binding. An element's reference is its crystal, relaxed in each functional: hexagonal close-packed Hf; hexagonal close-packed Ti. A rate is (kT/h) exp(−barrier/kT), with that prefactor assumed, for a guest that is already at the start. It ignores the hop back, and so is no rate of diffusion. Neighbours lie within 0.45 Å of the sum of the two covalent radii. Charges and volumes are Bader's, and are null where the program warned of unstable basins at or beside the guest, and for Be, whose charges proved erratic. Moments are Hirshfeld's, and in a host that is otherwise no magnet a small one on the cell alone may be an artefact. atoms_near lists those within 3.6 Å of the guest, by their x, y and z from it in Å. band is at the one k-point, and gives each image's distance of the guest from its start in Å, and its energy in eV. Of the other bands, an unfinished one was usually stopped as too high, so its top is no saddle, and one to no well ends under 0.05 eV below its top. band's_warnings are the program's own codes. estimated_change_at_a_relaxed_volume_eV comes from the pressures and the bulk modulus, and isn't included in any value.", "lab_check": "This sort of host hasn't been checked. In metallic glasses, changes between guests in the main method's mean activation over the host's own atom missed those in measured activation energies of diffusion by 105% of their size.", "known_errors": "Sites differ, and one guest's barriers in one host scatter by a median 60% of their mean. A missed path leaves a barrier too high. Twice as many bowed paths from another seed moved 48 barriers by a mean of 0.000 eV (0.0% of their mean size). Going from the one k-point to the mesh moved 1309 barriers of voids and vacancies by a mean of 0.05 eV (5% of their mean size), and a 3×3×3 mesh then moved 16 voids' barriers by a mean of 0.02 eV (1% of their mean size). VASP's r²SCAN, on the same structures, differed from 23 barriers by a mean of 0.005 eV (0.5% of their mean size). The test of a top's order left 13 voids' barriers unchanged, 12 of them in metallic glasses. Three more, in trial cells of nitrides, gave no comparison, as the repeat found a lower start. No larger cell was tried.", "the_host": {"cells": "3 periodic cells with no surface, chosen from four or five for a low energy and no strong Bragg peak, though so small a cell can be partly ordered or demixed. Learned potentials quenched them from the melt (NEP89, under 1 GPa, at about 100 K/ps; PET-MAD-S 1.6 at about 800 K/ps), with springs to keep hot anions from pairing. The learned PET-MAD-S 1.6 annealed each briefly and kept whichever of 380 or more local disturbances, swaps of unlike atoms among them, lowered it, and r²SCAN relaxed it to about zero stress. Such a glass can still settle further, and a deposited film can be more porous, less pure or crystalline.", "atoms_in_a_cell": {"C": 20, "N": 50, "Ti": 50}, "in_r²SCAN_without_spin": {"density_g_cm3": 4.28, "one_cell's_rough_bulk_modulus_GPa": 150, "states_at_the_Fermi_level_per_eV_and_atom": 0.25, "mean_Bader_charges_e": {"C": -0.75, "N": -1.59, "Ti": 1.89}}}, "over_the_hops": {"on_Ti_sites": {"substitution_energy_eV": {"count": 4, "mean": {"r²SCAN": 0.19, "PBEsol": 0.19, "RPBE": 0.22}, "r²SCAN's_range": [-0.31, 0.46], "r²SCAN's_standard_error": 0.18, "methods'_agreement_beyond_0.05_eV": {"on_each_member's_sign": {"agree": 4, "disagree": 0}, "on_each_pair's_order": {"agree": 5, "disagree": 0, "too_close_to_tell": 1}}}, "binding_to_the_vacancy_eV": {"count": 3, "mean": {"r²SCAN": 0.26, "PBEsol": 0.22, "RPBE": 0.22}, "r²SCAN's_range": [0.19, 0.33], "r²SCAN's_standard_error": 0.04, "methods'_agreement_beyond_0.05_eV": {"on_each_member's_sign": {"agree": 3, "disagree": 0}, "on_each_pair's_order": {"agree": 2, "disagree": 0, "too_close_to_tell": 1}}}, "barrier_eV": {"count": 4, "mean": {"r²SCAN": 1.21, "PBEsol": 1.09, "RPBE": 1.09}, "r²SCAN's_range": [0.66, 2.25], "r²SCAN's_standard_error": 0.37, "methods'_agreement_beyond_0.05_eV": {"on_each_member's_sign": {"agree": 4, "disagree": 0}, "on_each_pair's_order": {"agree": 5, "disagree": 0, "too_close_to_tell": 1}}}, "activation_over_the_host's_own_atom_eV": {"count": 3, "mean": {"r²SCAN": -0.13, "PBEsol": -0.12, "RPBE": -0.14}, "r²SCAN's_range": [-0.43, 0.29], "r²SCAN's_standard_error": 0.22, "methods'_agreement_beyond_0.05_eV": {"on_each_member's_sign": {"agree": 3, "disagree": 0}, "on_each_pair's_order": {"agree": 3, "disagree": 0}}}}}, "hops": [{"hop": 1, "cell": 1, "between_sites_of": "Ti", "doubts": ["Some of these results are doubtful; see the notes after them."], "barrier_eV": {"r²SCAN": 2.25, "PBEsol": 2.08, "RPBE": 2.06}, "end_over_start_eV": {"r²SCAN": 0.16, "PBEsol": -0.08, "RPBE": 0.02}, "substitution_energy_eV": {"r²SCAN": -0.31, "PBEsol": -0.27, "RPBE": -0.22}, "binding_to_the_vacancy_eV": {"r²SCAN": 0.26, "PBEsol": 0.14, "RPBE": 0.19}, "activation_over_the_host's_own_atom_eV": {"r²SCAN": 0.29, "PBEsol": 0.29, "RPBE": 0.3}, "barrier_of_the_host's_own_atom_eV": {"r²SCAN": 1.7, "PBEsol": 1.65, "RPBE": 1.57}, "vacancy's_formation_energy_with_no_guest_eV": {"r²SCAN": 4.59, "PBEsol": 5.22, "RPBE": 3.99}, "log10_of_the_hop's_rate_per_s": {"100 °C": {"r²SCAN": -17.5, "PBEsol": -15.1, "RPBE": -14.9, "spread": 2.6}, "400 °C": {"r²SCAN": -3.7, "PBEsol": -2.4, "RPBE": -2.3, "spread": 1.4}}, "in_r²SCAN": {"with_no_vacancy": {"distance_from_the_site_Å": 0.1, "neighbours": {"C": {"count": 1, "shortest_Å": 2.28, "mean_Å": 2.28}, "N": {"count": 5, "shortest_Å": 2.12, "mean_Å": 2.19}, "Ti": {"count": 9, "shortest_Å": 2.67, "mean_Å": 3.22}}, "charge_e": 2.26, "volume_Å³": 11.2, "moment_μB": 0.0}, "at_the_start": {"neighbours": {"C": {"count": 1, "shortest_Å": 2.2, "mean_Å": 2.2}, "N": {"count": 5, "shortest_Å": 2.05, "mean_Å": 2.26}, "Ti": {"count": 8, "shortest_Å": 2.79, "mean_Å": 3.3}}, "charge_e": 2.35, "volume_Å³": 11.5, "moment_μB": 0.0, "atoms_near": "N -0.93 1.20 1.38; N 2.05 0.42 0.36; C 0.00 -1.45 1.65; N -1.82 0.56 -1.15; N -0.57 -2.07 -1.18; N 0.76 0.43 -2.30; Ti -0.90 -0.49 -2.59; Ti 0.15 -2.96 0.45; Ti -2.58 1.61 0.26; N 0.99 3.03 -0.77; Ti 2.43 2.20 0.63; Ti 3.25 -1.02 0.21; Ti -0.49 3.09 1.51; N 2.21 -2.74 0.08"}, "at_the_top": {"neighbours": {"C": {"count": 1, "shortest_Å": 2.03, "mean_Å": 2.03}, "N": {"count": 3, "shortest_Å": 1.98, "mean_Å": 2.19}, "Ti": {"count": 9, "shortest_Å": 2.9, "mean_Å": 3.4}}, "charge_e": 2.31, "volume_Å³": 13.2, "moment_μB": 0.0, "atoms_near": "N -1.71 0.90 0.47; C -0.39 -1.87 0.69; N 1.97 0.09 -0.57; N 0.69 2.16 1.13; Ti 2.06 1.99 -0.42; Ti -1.16 2.76 0.62; N 0.28 -0.07 -3.20; N -2.43 0.18 -2.12; N 0.52 2.62 -1.85; N 2.34 -1.23 2.01; Ti 2.85 -1.55 -0.77; Ti -0.42 -3.27 -0.69; Ti -3.14 1.25 -0.75; C -0.86 0.36 3.33; Ti 0.92 -2.71 2.13"}, "moving_most_across_the_top": "the guest", "at_the_end": {"neighbours": {"C": {"count": 3, "shortest_Å": 2.2, "mean_Å": 2.49}, "N": {"count": 4, "shortest_Å": 2.05, "mean_Å": 2.2}, "Ti": {"count": 8, "shortest_Å": 2.91, "mean_Å": 3.18}}, "charge_e": 2.29, "volume_Å³": 11.0, "moment_μB": 0.0}, "jump_Å": 2.41, "neighbours_left_behind": 7, "other_atoms_that_moved_over_1_Å": [], "band": [[0.0, 0.0], [0.1, 0.16], [0.4, 0.63], [1.2, 2.22], [2.2, 0.21], [2.4, 0.08], [2.4, 0.18]], "band's_warnings": ["neb_end_point"], "moved_with_spin": false, "rise_in_the_cell's_pressure_from_start_to_top_GPa": 0.37, "estimated_change_at_a_relaxed_volume_eV": {"barrier": -0.03}}, "notes_on_the_results": {"doubts": ["At the start, a host atom lies over 1 Å from its place in the hop of the host's own atom."]}}, {"hop": 2, "cell": 2, "between_sites_of": "Ti", "no_binding": "Beside the vacancy the guest led to an arrangement that is lower for the host's own atom too, and that gain would count as binding.", "doubts": ["Some of these results are doubtful; see the notes after them."], "barrier_eV": {"r²SCAN": 0.66, "PBEsol": 0.41, "RPBE": 0.47}, "end_over_start_eV": {"r²SCAN": 0.37, "PBEsol": 0.17, "RPBE": 0.22}, "substitution_energy_eV": {"r²SCAN": 0.14, "PBEsol": 0.15, "RPBE": 0.14}, "barrier_of_the_host's_own_atom_eV": {"PBEsol": 1.84, "RPBE": 1.67}, "vacancy's_formation_energy_with_no_guest_eV": {"r²SCAN": 3.32, "PBEsol": 3.8, "RPBE": 2.87}, "log10_of_the_hop's_rate_per_s": {"100 °C": {"r²SCAN": 3.9, "PBEsol": 7.4, "RPBE": 6.5, "spread": 3.5}, "400 °C": {"r²SCAN": 8.2, "PBEsol": 10.1, "RPBE": 9.6, "spread": 1.9}}, "in_r²SCAN": {"with_no_vacancy": {"distance_from_the_site_Å": 0.2, "neighbours": {"C": {"count": 1, "shortest_Å": 2.17, "mean_Å": 2.17}, "N": {"count": 5, "shortest_Å": 1.99, "mean_Å": 2.25}, "Ti": {"count": 11, "shortest_Å": 2.9, "mean_Å": 3.26}}, "charge_e": 2.27, "volume_Å³": 10.8, "moment_μB": 0.0, "cell's_moment_μB": 0.6}, "at_the_start": {"neighbours": {"C": {"count": 1, "shortest_Å": 2.12, "mean_Å": 2.12}, "N": {"count": 5, "shortest_Å": 2.07, "mean_Å": 2.24}, "Ti": {"count": 9, "shortest_Å": 2.87, "mean_Å": 3.23}}, "charge_e": 2.31, "volume_Å³": 11.0, "moment_μB": 0.0, "atoms_near": "N -0.89 -1.55 -1.05; C -1.54 1.20 -0.81; N 1.73 -0.61 1.06; N 1.15 0.43 -1.76; N -1.29 -0.55 1.64; N 1.02 2.53 0.00; Ti -0.50 0.34 -2.81; Ti -2.06 -2.11 0.68; Ti -2.75 0.78 1.16; Ti 0.59 -1.67 2.54; Ti 2.46 1.71 -1.04; N 1.76 -2.41 -1.36; Ti 3.03 -1.21 -0.41; Ti -0.65 3.25 0.58; C -2.41 2.25 -0.98; N -0.50 -3.25 1.13; Ti -0.01 -3.44 -0.91; Ti 2.88 0.52 2.08"}, "at_the_top": {"neighbours": {"C": {"count": 1, "shortest_Å": 2.26, "mean_Å": 2.26}, "N": {"count": 6, "shortest_Å": 2.12, "mean_Å": 2.37}, "Ti": {"count": 9, "shortest_Å": 2.99, "mean_Å": 3.25}}, "charge_e": 2.38, "volume_Å³": 11.3, "moment_μB": 0.0, "atoms_near": "N -1.56 -1.26 0.69; N 1.66 -1.23 0.52; N 0.95 1.90 -0.63; C -1.65 0.25 -1.53; N 1.25 -0.51 -2.03; N -1.67 1.51 1.10; N -0.14 -0.89 2.65; Ti -0.56 2.94 -0.05; Ti -2.99 0.02 0.39; Ti -0.47 -0.83 -2.96; Ti 0.67 -2.55 1.72; Ti 2.47 1.06 -1.69; N -0.94 -2.41 -1.84; C -2.31 1.43 -1.69; Ti 2.98 -0.15 1.38; N 2.02 1.28 2.36; Ti 2.73 -1.82 -1.14; Ti -1.97 -2.91 -0.07; Ti 2.25 2.62 0.84"}, "moving_most_across_the_top": "the guest", "at_the_end": {"neighbours": {"C": {"count": 2, "shortest_Å": 2.39, "mean_Å": 2.48}, "N": {"count": 6, "shortest_Å": 2.11, "mean_Å": 2.29}, "Ti": {"count": 8, "shortest_Å": 2.97, "mean_Å": 3.16}}, "charge_e": 2.31, "volume_Å³": 11.1, "moment_μB": 0.0, "cell's_moment_μB": 0.6}, "jump_Å": 2.37, "neighbours_left_behind": 8, "other_atoms_that_moved_over_1_Å": [], "band": [[0.0, 0.0], [0.1, 0.09], [0.3, 0.32], [0.7, 0.56], [1.0, 0.68], [1.6, 0.48], [1.7, 0.36], [1.8, 0.65], [2.2, 0.46], [2.3, 0.44], [2.4, 0.38]], "band's_warnings": ["neb_end_point"], "moved_with_spin": false, "rise_in_the_cell's_pressure_from_start_to_top_GPa": 0.3, "estimated_change_at_a_relaxed_volume_eV": {"barrier": -0.02}}, "notes_on_the_results": {"doubts": ["At the start, a host atom lies over 1 Å from its place in the hop of the host's own atom."]}}, {"hop": 3, "cell": 2, "between_sites_of": "Ti", "barrier_eV": {"r²SCAN": 0.71, "PBEsol": 0.8, "RPBE": 0.66}, "end_over_start_eV": {"r²SCAN": -0.93, "PBEsol": -0.75, "RPBE": -0.7}, "substitution_energy_eV": {"r²SCAN": 0.46, "PBEsol": 0.42, "RPBE": 0.49}, "binding_to_the_vacancy_eV": {"r²SCAN": 0.33, "PBEsol": 0.33, "RPBE": 0.32}, "activation_over_the_host's_own_atom_eV": {"r²SCAN": -0.43, "PBEsol": -0.4, "RPBE": -0.49}, "barrier_of_the_host's_own_atom_eV": {"r²SCAN": 0.81, "PBEsol": 0.87, "RPBE": 0.83}, "vacancy's_formation_energy_with_no_guest_eV": {"r²SCAN": 4.2, "PBEsol": 4.57, "RPBE": 3.5}, "log10_of_the_hop's_rate_per_s": {"100 °C": {"r²SCAN": 3.3, "PBEsol": 2.1, "RPBE": 4.0, "spread": 1.9}, "400 °C": {"r²SCAN": 7.8, "PBEsol": 7.2, "RPBE": 8.2, "spread": 1.0}}, "in_r²SCAN": {"with_no_vacancy": {"distance_from_the_site_Å": 0.1, "neighbours": {"C": {"count": 2, "shortest_Å": 2.27, "mean_Å": 2.3}, "N": {"count": 5, "shortest_Å": 2.13, "mean_Å": 2.24}, "Ti": {"count": 10, "shortest_Å": 2.75, "mean_Å": 3.08}}, "charge_e": 2.0, "volume_Å³": 10.9, "moment_μB": 0.1, "cell's_moment_μB": 0.2}, "at_the_start": {"neighbours": {"C": {"count": 2, "shortest_Å": 2.27, "mean_Å": 2.33}, "N": {"count": 5, "shortest_Å": 2.13, "mean_Å": 2.25}, "Ti": {"count": 9, "shortest_Å": 2.72, "mean_Å": 3.11}}, "charge_e": 2.07, "volume_Å³": 11.4, "moment_μB": 0.0, "atoms_near": "N -1.42 1.56 -0.32; N -1.02 -1.76 0.89; C 1.66 -0.86 -1.28; N 1.10 -1.04 1.72; N -1.48 -0.79 -1.57; N 0.94 1.72 1.20; C -1.42 -0.77 1.77; Ti 0.00 0.57 2.66; Ti 0.95 -2.63 0.22; Ti -1.17 1.22 -2.37; Ti -2.65 0.92 1.09; N 2.60 -1.48 -0.64; Ti -0.55 2.91 0.93; Ti -1.87 -2.49 -0.70; Ti -0.04 -1.69 -2.73; Ti 1.75 0.65 -2.70; N -1.59 1.96 2.35; N -0.27 -3.28 -1.29"}, "at_the_top": {"neighbours": {"C": {"count": 1, "shortest_Å": 2.27, "mean_Å": 2.27}, "N": {"count": 4, "shortest_Å": 2.06, "mean_Å": 2.14}, "Ti": {"count": 8, "shortest_Å": 2.78, "mean_Å": 3.22}}, "charge_e": 2.12, "volume_Å³": 12.8, "moment_μB": 0.0, "atoms_near": "N 0.09 1.58 1.31; N 0.01 -1.34 1.62; N -1.89 0.88 -0.37; C 0.98 -1.13 -1.71; N 1.41 -1.70 -0.63; Ti -1.17 0.20 2.51; Ti -0.22 -2.92 0.11; N -2.06 -2.04 0.69; Ti 0.72 0.30 -2.99; Ti -1.50 2.58 0.83; N 3.00 1.14 0.12; Ti 1.88 2.37 1.15; C -2.53 -1.23 1.69; Ti -2.18 0.71 -2.43; N -2.71 -1.26 -1.94; Ti -3.49 0.41 0.71; N -0.53 1.99 -2.94"}, "moving_most_across_the_top": "the guest", "at_the_end": {"neighbours": {"C": {"count": 3, "shortest_Å": 2.25, "mean_Å": 2.36}, "N": {"count": 4, "shortest_Å": 2.13, "mean_Å": 2.15}, "Ti": {"count": 8, "shortest_Å": 2.8, "mean_Å": 3.19}}, "charge_e": 2.19, "volume_Å³": 11.4, "moment_μB": 0.0}, "jump_Å": 2.43, "neighbours_left_behind": 10, "other_atoms_that_moved_over_1_Å": [], "band": [[0.0, 0.0], [0.2, 0.21], [0.7, 0.6], [1.1, 0.74], [1.6, 0.58], [2.0, 0.32], [2.4, -0.61], [2.4, -0.89]], "moved_with_spin": false, "rise_in_the_cell's_pressure_from_start_to_top_GPa": 0.49, "estimated_change_at_a_relaxed_volume_eV": {"barrier": -0.03}}}, {"hop": 4, "cell": 3, "between_sites_of": "Ti", "barrier_eV": {"r²SCAN": 1.23, "PBEsol": 1.08, "RPBE": 1.16}, "end_over_start_eV": {"r²SCAN": 0.39, "PBEsol": 0.21, "RPBE": 0.4}, "substitution_energy_eV": {"r²SCAN": 0.45, "PBEsol": 0.47, "RPBE": 0.45}, "binding_to_the_vacancy_eV": {"r²SCAN": 0.19, "PBEsol": 0.18, "RPBE": 0.14}, "activation_over_the_host's_own_atom_eV": {"r²SCAN": -0.25, "PBEsol": -0.25, "RPBE": -0.23}, "barrier_of_the_host's_own_atom_eV": {"r²SCAN": 1.29, "PBEsol": 1.15, "RPBE": 1.25}, "vacancy's_formation_energy_with_no_guest_eV": {"r²SCAN": 3.02, "PBEsol": 3.43, "RPBE": 2.49}, "log10_of_the_hop's_rate_per_s": {"100 °C": {"r²SCAN": -3.8, "PBEsol": -1.7, "RPBE": -2.7, "spread": 2.1}, "400 °C": {"r²SCAN": 3.9, "PBEsol": 5.1, "RPBE": 4.5, "spread": 1.2}}, "in_r²SCAN": {"with_no_vacancy": {"distance_from_the_site_Å": 0.1, "neighbours": {"C": {"count": 3, "shortest_Å": 2.2, "mean_Å": 2.28}, "N": {"count": 4, "shortest_Å": 2.0, "mean_Å": 2.17}, "Ti": {"count": 9, "shortest_Å": 2.84, "mean_Å": 3.23}}, "charge_e": 2.12, "volume_Å³": 11.1, "moment_μB": 0.0, "cell's_moment_μB": 0.6}, "at_the_start": {"neighbours": {"C": {"count": 3, "shortest_Å": 2.23, "mean_Å": 2.37}, "N": {"count": 4, "shortest_Å": 1.99, "mean_Å": 2.14}, "Ti": {"count": 8, "shortest_Å": 2.83, "mean_Å": 3.3}}, "charge_e": 2.23, "volume_Å³": 11.3, "moment_μB": 0.0, "cell's_moment_μB": 0.3}, "at_the_top": {"neighbours": {"C": {"count": 2, "shortest_Å": 2.24, "mean_Å": 2.26}, "N": {"count": 4, "shortest_Å": 1.99, "mean_Å": 2.27}, "Ti": {"count": 9, "shortest_Å": 2.9, "mean_Å": 3.27}}, "charge_e": 2.21, "volume_Å³": 12.2, "moment_μB": 0.0, "cell's_moment_μB": 0.3, "atoms_near": "N 0.25 1.88 0.60; N 1.32 -1.56 -0.53; C -1.79 -1.30 -0.37; C -1.44 -1.48 0.98; N 1.08 -0.49 1.98; N -0.23 -0.52 -2.61; Ti 0.27 -2.49 1.47; Ti 0.04 -2.39 -1.67; Ti 2.68 -1.12 0.84; N -2.51 1.02 1.41; C 0.45 -0.03 3.03; N 1.42 1.81 -2.05; Ti -2.25 -0.50 -2.09; Ti -1.48 2.65 1.15; Ti 1.03 3.20 -0.66; Ti -3.41 -0.53 0.97"}, "moving_most_across_the_top": "the guest", "at_the_end": {"neighbours": {"C": {"count": 1, "shortest_Å": 2.43, "mean_Å": 2.43}, "N": {"count": 5, "shortest_Å": 1.98, "mean_Å": 2.26}, "Ti": {"count": 9, "shortest_Å": 2.87, "mean_Å": 3.13}}, "charge_e": 2.03, "volume_Å³": 12.4, "moment_μB": 0.0}, "jump_Å": 2.67, "neighbours_left_behind": 8, "other_atoms_that_moved_over_1_Å": [], "band": [[0.0, 0.0], [0.0, -0.03], [0.3, 0.27], [0.7, 0.43], [0.9, 0.43], [0.9, 0.59], [1.2, 0.87], [1.8, 1.21], [2.4, 0.82], [2.6, 0.51], [2.7, 0.44]], "band's_warnings": ["neb_end_point"], "moved_with_spin": false, "rise_in_the_cell's_pressure_from_start_to_top_GPa": -0.6, "estimated_change_at_a_relaxed_volume_eV": {"barrier": 0.03}}}], "run_times": ["r²SCAN relaxations and elastic bands in our DFT code, for a hop into a vacancy, 4 runs (119 atoms): 29 to 48 s each on one H200.", "searches for lower electronic states, and single points in r²SCAN, PBEsol and RPBE, in our DFT code, 7 runs (119 to 120 atoms): 31 to 98 s each on one H200.", "a search for paths on the learned potential PET-MAD-S 1.6, 4 runs (119 atoms): 502 to 670 s each on 4 vCPUs (Intel Xeon).", "r²SCAN relaxations and elastic bands in our DFT code, for a hop into a vacancy, 4 runs (119 atoms): 365 to 1,808 s each on 16 vCPUs (AMD EPYC 9755, Intel Xeon 6975P-C).", "searches for lower electronic states, and single points in r²SCAN, PBEsol and RPBE, in our DFT code, 4 runs (119 atoms): 77 to 112 s each on one H100.", "r²SCAN relaxations in our DFT code, of a guest on the host's site, 4 runs (120 atoms): 140 to 234 s each on 8 vCPUs (AMD EPYC 9755, Intel Xeon).", "searches for lower electronic states, and single points in r²SCAN, PBEsol and RPBE, in our DFT code, 4 runs (120 atoms): 858 to 2,460 s each on 16 vCPUs (AMD EPYC 9755, Intel Xeon 6975P-C).", "r²SCAN relaxation of an element's crystal in our DFT code, 2 runs (2 atoms): 12 to 15 s each on 8 vCPUs (AMD EPYC).", "PBEsol relaxation of an element's crystal in our DFT code, 2 runs (2 atoms): 8 to 10 s each on 8 vCPUs (AMD EPYC).", "RPBE relaxation of an element's crystal in our DFT code, 2 runs (2 atoms): 8 to 11 s each on 8 vCPUs (AMD EPYC)."]}